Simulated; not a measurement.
{"formula": "Li2BaMg2Si2", "space_group": "R-3m", "property": "core-level shift in X-ray photoemission", "of": {"line": "Li 1s", "reference": "lithium, in space group 229"}, "method": {"name": "r²SCAN without spin–orbit coupling, with a core electron lifted to the Fermi level on one atom in a supercell of 28 atoms, and the valence electrons relaxed (ΔSCF). Our own script subtracts the reference crystal's result", "program": "VASP 6.6.1", "known_error": "In our tests on 43 lines of metals it missed the measured shifts by 0.3 eV on average, and Pd's and Pt's in intermetallics were about 0.6 too high."}, "notes": ["A positive shift is a higher binding energy than the reference's. The initial-state part is from the level's depth in the ground state, and the screening part is positive where the hole is screened less well than in the reference. Satellites, vibrations and surfaces are left out.", "The level's depth is from the crystal's own cell, and the screening part from two runs of the supercell with the same settings, with the hole and without. There the hole's atom is a species of its own, and the others may have softer PAW files.", "The reference was calculated at its measured structure."], "caution": "The crystal's structure or ground state is in some doubt; see the notes after the results.", "structure": {"cell": {"a": 4.567, "c": 26.178}, "sites": [["Li", "6c", 0, 0, 0.4303], ["Ba", "3a", 0, 0, 0], ["Mg", "6c", 0, 0, 0.1357], ["Si", "6c", 0, 0, 0.2413]], "relaxed_in": "r²SCAN", "starting_structure": "a measured one from the Crystallography Open Database"}, "values": {"binding_energy_from_the_fermi_level_eV": 54.58, "binding_energy_shift_eV": -0.12, "initial_state_part_eV": -0.68, "screening_part_eV": 0.56, "counted_from": "the Fermi level", "reference_counted_from": "the Fermi level"}, "ground_state": {"method": "r²SCAN", "program": "our DFT code", "energy_above_hull_meV_per_atom": 0, "magnetic_order": "none"}, "notes_on_the_results": {"notes": ["The remaining notes are on the crystal's structure and ground state.", "The ground state's bands, in r²SCAN, touch or overlap only slightly, and that functional can close a real gap."]}, "run_times": {"this_property": ["VASP, r²SCAN ground state with its core levels, 2 runs: 23 s (1 atom, 22×22×22 k-mesh) and 53 s (7 atoms, 578 k-points) on 16 vCPUs (AMD EPYC).", "VASP, r²SCAN ΔSCF core-level binding energy from a ground state and a core-hole run, 2 runs: 53 s (27 atoms, 4×4×4 k-mesh) and 2.2 min (28 atoms, 50 k-points) on 16 vCPUs (Intel Xeon).", "Together these used 70 vCPU-minutes.", "Its runs, timed or not, include those on its reference."]}}